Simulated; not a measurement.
{"formula": "Zr4CuSnC2", "space_group": "P-6m2", "property": "orbital make-up of the electronic states", "method": {"name": "r²SCAN, with Löwdin's projections of the states", "program": "our DFT code", "known_error": "In our tests on 61 crystals, our DFT code and VASP agreed within 0.05 eV on a centre and 1 point on a share nine times in ten, but another choice of orbitals often changes a share by 10 to 60% of itself, and typically moves a centre by 0.1 eV, or by 0.3 for an early metal's d and 0.7 for a metal's p."}, "notes": ["Our DFT code projects the states on free atoms' orbitals, made orthogonal by Löwdin's method, and our own script averages over energy, so counts and shares are approximate.", "A shell's centre is the mean energy of the middle 80% of its filled states, over all its element's atoms, and its marks are the means around their 10% and 90% points. Its count includes its share of the bonds, so a formally empty shell has one too.", "Energies are from the Fermi level, and states are counted down to −12 eV, or −17 for Zr 4d, Sn 5s, Sn 5p and C 2p. A shell may have gaps between its marks, so its centre is a mean and needn't be a level. Weight in a distant band can pull a mark far out, and the centre too.", "Densities of states are of both spins, and are converged to about 5%, except beside narrow peaks and in dips. Those at the Fermi level are averaged over about 0.1 eV, so beside a steep edge they take in its tail.", "The rest of the states lies in shells that aren't named, such as most elements' outer s, or in no orbital, as between the atoms. Most metals' empty p shells aren't projected on, so their neighbours' counts and shares take in part of that weight.", "These states are calculated without spin–orbit coupling, which would split Sn 5p."], "values": {"filled_shells": {"Zr 4d": {"electrons_per_atom": 3.0, "centre_eV": -2.63, "lower_mark_eV": null, "upper_mark_eV": -0.5}, "Cu 3d": {"electrons_per_atom": 9.7, "centre_eV": -3.33, "lower_mark_eV": -3.8, "upper_mark_eV": -2.6}, "Sn 5s": {"electrons_per_atom": 1.4, "centre_eV": -7.57, "lower_mark_eV": -9.8, "upper_mark_eV": -3.6}, "Sn 5p": {"electrons_per_atom": 2.8, "centre_eV": -2.94, "lower_mark_eV": null, "upper_mark_eV": -1.3}, "C 2p": {"electrons_per_atom": 3.3, "centre_eV": -3.31, "lower_mark_eV": -4.6, "upper_mark_eV": -2.4}}, "states_at_the_fermi_level_per_eV_per_atom": 0.77, "mean_states_per_eV_per_atom_in_ranges_from_the_fermi_level": {"−1.5 to 0 eV": 0.42, "−0.3 to 0 eV": 0.44, "0 to 0.3 eV": 0.66, "0 to 1.5 eV": 0.52}, "shares_at_the_fermi_level_percent": {"Zr 4d": 71, "C 2p": 5, "Cu 3d": 3, "Sn 5p": 3, "the rest": 18}, "states_at_the_fermi_level_per_eV_per_atom_of_its_element": {"Zr 4d": 1.11, "Cu 3d": 0.17, "Sn 5s": 0.013, "Sn 5p": 0.16, "C 2p": 0.17}}, "structure": {"cell": {"a": 3.353, "c": 13.978}, "sites": [["Zr", "2g", 0, 0, 0.3264], ["Zr", "2h", "1/3", "2/3", 0.1441], ["Cu", "1a", 0, 0, 0], ["Sn", "1d", "1/3", "2/3", 0.5], ["C", "2i", "2/3", "1/3", 0.2376]], "relaxed_in": "r²SCAN", "starting_structure": "a calculated one from the Open Quantum Materials Database"}, "ground_state": {"method": "r²SCAN", "program": "our DFT code", "energy_above_hull_meV_per_atom": 107, "magnetic_order": "none"}, "notes_on_the_results": {"notes": ["Part of Zr 4d lies far down, among the s bands, which pull its lower mark down to −7.0 eV, so that isn't given as a value.", "Part of Sn 5p lies far down, among the s bands, which pull its lower mark down to −6.8 eV, so that isn't given as a value.", "Within 1.5 eV of the Fermi level the density of states, per eV and atom and averaged over about 0.1 eV, is highest (0.81) at +0.05 eV. It stays above half of that from −0.13 to +0.33 eV. Within 1.5 eV of the Fermi level it is lowest (0.30) at +0.45 eV."]}, "run_times": {"this_property": ["Our DFT code, r²SCAN single point with density of states (8 atoms, 432 k-points, 2,645-point k-mesh for the density of states): 64 s on 4 vCPUs (Intel Xeon)."]}}